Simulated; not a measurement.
{"formula": "Sr2Pt2Cu", "space_group": "Immm", "property": "electron–phonon coupling and superconductivity", "method": {"name": "Harmonic phonons and their coupling to the electrons by linear response in PBEsol, with spin–orbit coupling, and then the isotropic Eliashberg equations, with an assumed μ* of 0.13, the conventional value (arXiv:cond-mat/9604124), which we take at the phonons' root mean square energy", "program": "dft", "known_error": "In our tests on 11 heavy superconductors it gave 0.4 to 3.4 times the measured transition temperatures, and typically 0.8 times."}, "notes": ["The mesh of phonons stands for a supercell 13 Å wide. The electrons' smearing of 0.4 eV, with which the phonons were calculated, can hide a weak charge-density wave. For the sums over the Fermi surface, the phonons and their coupling were interpolated onto a much denser mesh.", "With an eighth of the points on the mesh for the Fermi surface, λ comes out within 1%. The full mesh's density of states is within 3% of the converged one. The phonons' own mesh wasn't refined. At q = (0, 0.5, 0.5) and q = (0.5, 0, 0.5) in the reciprocal axes of the cell that is given, where a distortion would double the primitive cell, the phonons are merely interpolated, so an instability there could be missed.", "A transition temperature of zero means that none was found down to 0.1 K.", "It's in PBEsol since we don't run r²SCAN's linear response with spin–orbit coupling."], "caution": "Some of these results are doubtful; see the notes after them.", "structure": {"cell": {"a": 4.407, "b": 5.618, "c": 9.175}, "sites": [["Sr", "4i", 0, 0, 0.3064], ["Pt", "4g", 0, 0.2487, 0], ["Cu", "2b", 0, 0.5, 0.5]], "relaxed_in": "r²SCAN", "starting_structure": "a calculated one from the Alexandria database"}, "values": {"electron_phonon_coupling_lambda": 0.22, "lambda_by_the_element_that_moves": {"Sr": 0.07, "Pt": 0.12, "Cu": 0.03}, "three_lowest_branches_share_of_lambda_percent": 41, "most_strongly_coupled_share_of_the_zone_that_gives_half_of_lambda_percent": 41, "superconducting_temperature_K": 0.0, "superconducting_temperature_at_other_mu_star_K": {"0.10": 0, "0.16": 0}, "superconducting_temperature_anisotropic_K": 0.0, "sommerfeld_coefficient_with_phonon_enhancement_mJ_per_K2_per_mol_of_formula_units": 5.3, "states_of_both_spins_at_fermi_level_per_eV_per_atom": 0.37, "plasma_energy_eV": 3.8, "root_mean_square_fermi_speed_1e6_m_per_s": 0.58, "coupling_weighted_logarithmic_mean_phonon_energy_meV": 10, "coupling_weighted_root_mean_square_phonon_energy_meV": 12, "lambda_times_mean_square_phonon_energy_meV2": 30, "phonon_energy_below_which_half_of_lambda_lies_meV": 10, "highest_phonon_energy_meV": 26}, "ground_state": {"method": "r²SCAN", "program": "dft", "energy_above_hull_meV_per_atom": 0, "magnetic_order": "none"}, "notes_on_the_results": {"notes": ["The values aren't for the structure given, but for the one to which it relaxes again in PBEsol without spin–orbit coupling, where its volume is 2.8% smaller."]}, "run_times": {"this_property": ["PBEsol single point, 2 runs (5 atoms): 2 s (75 k-points) and 14 s (864 k-points) on 4 vCPUs.", "PBEsol relaxation (5 atoms, 320 k-points, 5 steps): 3 s on one H100 GPU.", "PBEsol+SOC DFPT electron–phonon coupling with its ground state, Boltzmann resistivity and Eliashberg equations (5 atoms, 432 k-points, 16-point q-mesh, 8,192-point fine k- and q-mesh): 91 min on 60 vCPUs (AMD EPYC).", "Together these used 91 vCPU-hours and 3 s of an H100."]}}